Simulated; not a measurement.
{"step": "chain-C6* → CCCC* + C2*", "abbreviations": {"chain-C6": "a chain of bare carbon atoms, C6"}, "face": "tetragonal WSi₂(112)", "about": "Part of a survey of atoms and small clusters of C, B, Si and P, some with N or O, which a precursor or co-reactant might leave in the thermal atomic layer deposition of WSi2 on itself. The slab was cut from the crystal at rev-vdW-DF2's lattice (a = 3.226, c = 7.858 Å), and is 8.4 Å thick, with its lowest 57% of atoms held and Si outermost. In rev-vdW-DF2 it had the lowest surface energy of 19 endings of 9 low-index faces that aren't polar, each in its smallest cell, at chemical potentials midway between those of the film's equilibria with its two neighbouring solids. In rev-vdW-DF2's tests of this slab with Cl, CO and an adatom, a finer k-mesh than the energies' moved an energy of adsorption by up to 0.005 eV (0.3%), a wider cell (where the site was the same) by 0.04 eV (2.4%), and more held layers by 0.09 eV (5.5%), where the percentages are of those energies' mean size. Its outer atoms shift off their symmetric places, in patterns that lie within 0.02 eV a cell of one another. The film is taken to be this form of the crystal, though it may grow in another, or be amorphous.", "method": "Plane-wave PAW DFT in our DFT code. rev-vdW-DF2 made the structures and vibrations, from starts that learned potentials proposed, and r²SCAN+rVV10, optB88-vdW and RPBE are single points on those structures. optB88-vdW is close kin to rev-vdW-DF2, so their agreement shows little, and RPBE has no dispersion, so it binds large fragments too weakly. A star marks what is adsorbed. Each fragment is alone in its cell on a clean face, where a film that grows is crowded and rough. Energies are electronic, with no zero-point energy unless they say so. The slab is W24Si60, with its lowest 48 atoms held, in a cell of 1.24 nm² by 22.5 Å, with a dipole correction. Its k-mesh is 2×2 shifted for structures and 3×3 for energies, which are extrapolated from a Gaussian smearing of 0.2 eV. Each energy had a search for lower electronic states. rev-vdW-DF2's also tested for a magnet, and the other methods have spin only where it found one. Wavenumbers are with the slab held still, so by the reduced mass the stretch of a bond to one of its atoms is too low, by up to about half where that atom is much the lighter. Reactants and products are each at their lowest found, and apart, from runs that aren't among those timed here. Atoms count as bonded within 1.22 times the sum of their covalent radii plus 0.1 Å, and hollows of different stacking aren't told apart.", "search": "The learned potential PET-MAD began 18 scans and 40 guesses with the bonds half made, and refined the lowest, which it also tried at 24 other places. Another learned potential climbed from 32 copies of the lowest tops. DFT tried 3 of the lowest paths, and a lower one may exist. Moves between sites and conformers are taken to be faster than the step. One calculator jumped between all these structures, which is the likely cause of any warning on its trajectory's energy.", "known_errors": ["Against 15 barriers of small molecules on Ru, Rh, Ir and NiAl, derived from measurements (three are those of functionals that match molecular beams, one of them RPBE), the mean absolute error was 0.41 eV (46% of the mean size) in rev-vdW-DF2, 0.50 (55%) in r²SCAN+rVV10, 0.35 (39%) in optB88-vdW and 0.16 (18%) in RPBE. On average rev-vdW-DF2 put the 7 from the gas 0.56 eV (77%) too low, the 5 splittings on the surface 0.29 eV (31%) too low and the 3 recombinations 0.28 eV (22%) too high. In rev-vdW-DF2, 29 differences between them of over 0.2 eV (0.87 on average) were 58% off, and 86% had the right sign. So rev-vdW-DF2 missed our pass mark (0.2 eV and 25%, with differences under 50% off and 85% right in sign). RPBE met it. Trends between faces are barely tested. No measured case had a halogen, a precursor or a large ligand, or was on Mo or a silicide.", "No measured case had B, Si, P, a bare cluster or a C–C scission, and the error in an energy of formation grows with each atom.", "A random 162 steps were searched again on PET-MAD alone, about three times as hard and from another seed. In rev-vdW-DF2 its top was over 0.1 eV lower (about 14% of a typical barrier) in 24, and that much higher in 11. Only 10 of the lower ones were converged saddles that lead to the products, and those were at most 0.5 eV lower.", "As a test of the program alone, VASP made r²SCAN+rVV10 single points on the same structures for 1099 steps of smaller fragments without spin. Its barriers differed from our DFT code's by a mean 0.004 eV (0.6% of their mean size), and by at most 0.03."], "outcome": "The top is a saddle that was converged on DFT's forces, with a negative curvature along its mode. DFT relaxations from its two sides gave the structures before and after it. Those could stop at 0.05 eV/Å, so either may be a shelf and no true minimum.", "top_above_the_reactants_eV": {"rev-vdW-DF2": 2.35, "r²SCAN+rVV10": 2.48, "optB88-vdW": 2.33, "RPBE": 2.25, "range": "0.23 eV, 10% of their mean size (0.15 eV without RPBE)"}, "reaction_energy_eV": {"rev-vdW-DF2": 1.28, "r²SCAN+rVV10": 1.31, "optB88-vdW": 1.29, "RPBE": 1.14, "range": "0.17 eV, 14% of their mean size (0.03 eV without RPBE)", "signs": "agree"}, "rates": {"about": "By transition-state theory, at kT/h over the highest in free energy of the top and the two sides, with no tunnelling, diffusion or count of equivalent paths. Where two fragments meet, a constant is per site, and is to be multiplied by both coverages. The adsorbate's atoms vibrate harmonically on a rigid slab, with imaginary modes and those under 50 cm⁻¹ raised to that, which understates the entropy of what is loosely bound.", "°C": [200, 300, 400], "forward": {"rev-vdW-DF2_zero_point_change_to_the_top_eV": -0.11, "rev-vdW-DF2_prefactor_over_the_top_at_300_°C_per_s": "5.8e+13", "log10_rate_constant_per_s": {"rev-vdW-DF2": [-10.3, -6.0, -2.9], "r²SCAN+rVV10": [-11.7, -7.1, -3.9], "optB88-vdW": [-10.0, -5.7, -2.7], "RPBE": [-9.2, -5.0, -2.1], "range": [2.5, 2.1, 1.8], "range_without_RPBE": [1.7, 1.4, 1.2]}}, "backward": {"rev-vdW-DF2_zero_point_change_to_the_top_eV": -0.05, "rev-vdW-DF2_prefactor_over_the_top_at_300_°C_per_s": "3.1e+13", "log10_rate_constant_per_s": {"rev-vdW-DF2": [2.5, 4.5, 5.9], "r²SCAN+rVV10": [1.5, 3.7, 5.2], "optB88-vdW": [2.9, 4.8, 6.2], "RPBE": [2.1, 4.2, 5.6], "range": [1.4, 1.1, 1.0], "range_without_RPBE": [1.4, 1.1, 1.0]}}}, "in_rev-vdW-DF2": {"apart": {"chain-C6*": "C to 2 Si and 1 W; C to 1 Si and 1 W (×3); C to 1 Si; C to 2 Si", "C2*": "C to 1 Si and 1 W; C to 2 Si and 1 W", "CCCC*": "C to 2 Si and 1 W (×2); C to 1 Si and 1 W (×2)"}, "along_the_path": {"before": {"eV_against_the_top_on_the_structures_mesh": -2.08, "parting_C2–C3_Å": 1.48, "bonded": "C to 2 Si and 1 W; C to 1 Si and 1 W (×3); C to 1 Si; C to 2 Si"}, "top": {"eV_against_the_top_on_the_structures_mesh": 0.0, "parting_C2–C3_Å": 2.41, "bonded": "C to 1 Si and 1 W (×3); C to 2 Si and 1 W; C to 1 Si; C to 2 Si"}, "after": {"eV_against_the_top_on_the_structures_mesh": -0.3, "parting_C2–C3_Å": 2.9, "bonded": "C to 1 Si and 1 W (×3); C to 2 Si and 1 W; C to 1 Si; C to 2 Si"}}, "at_the_top": {"bonds_to_the_slab_Å": {"C1–Si(s)": [1.79], "C1–W(s)": [2.36], "C2–Si(s)": [1.83], "C2–W(s)": [2.39], "C3–Si(s)": [1.84, 2.25], "C3–W(s)": [2.28], "C4–Si(s)": [1.94], "C4–W(s)": [2.37], "C5–Si(s)": [1.9], "C6–Si(s)": [1.86, 1.89]}, "own_bonds_Å": {"C1–C2": 1.31, "C3–C4": 1.37, "C4–C5": 1.46, "C5–C6": 1.38}, "bader_charge_e": -5.61, "bader_charges_e": {"C1": -1.08, "C2": -0.85, "C3": -0.99, "C4": -0.69, "C5": -0.62, "C6": -1.38}, "work_function_eV": {"clean": 4.63, "with_it": 4.64}, "d_band_centre_of_the_bonded_atoms_when_clean_eV": -0.31, "largest_move_of_a_slab_atom_Å": 0.54, "wavenumbers_cm-1": "364i 174 280 307 357 387 430 445 466 487 569 602 668 747 882 1339 1449 1563", "structure_Å": "C1 0.00 0.00 0.47; C2 0.67 1.10 0.71; C3 2.94 0.28 0.76; C4 2.78 -1.08 0.67; C5 1.84 -2.17 0.91; C6 2.02 -3.53 0.81; W(s) 1.72 0.02 -1.15; Si(s) 0.09 -1.78 0.29; Si(s) 0.94 2.65 -0.24; Si(s) 4.39 -0.99 -0.41; Si(s) 3.28 1.98 0.13; Si(s) 0.74 -4.40 -0.22; Si(s) 3.39 -4.58 0.05"}}, "run_times": ["a search for a fragment's poses with the learned potential PET-MAD (90 atoms): 471 s on 16 vCPUs (AMD EPYC).", "a search for a step's saddles with the learned potential PET-MAD (90 atoms): 521 s on 16 vCPUs (AMD EPYC).", "rev-vdW-DF2 search for a saddle and its ends in our DFT code, with the learned potential PET-MAD choosing the steps, 2 runs (90 atoms): 267 to 860 s each on 16 vCPUs (AMD EPYC).", "rev-vdW-DF2 relaxation of a slab in our DFT code (84 atoms): 26 s on 16 vCPUs (AMD EPYC).", "rev-vdW-DF2 single point on a slab in our DFT code, with a search for lower electronic states, 3 runs (84 to 90 atoms): 18 to 300 s each on 16 vCPUs (AMD EPYC, Intel Xeon).", "r²SCAN+rVV10 single point on a slab in our DFT code, with a search for lower electronic states, 2 runs (84 to 90 atoms): 68 to 81 s each on 16 vCPUs (AMD EPYC).", "optB88-vdW single point on a slab in our DFT code, with a search for lower electronic states, 2 runs (84 to 90 atoms): 23 to 37 s each on 16 vCPUs (AMD EPYC).", "RPBE single point on a slab in our DFT code, with a search for lower electronic states, 2 runs (84 to 90 atoms): 18 to 27 s each on 16 vCPUs (AMD EPYC).", "searches for saddles and their ends with a learned potential, and not DFT (90 atoms): 26 s on one shared H100.", "rev-vdW-DF2 force constants of an adsorbate by finite differences in our DFT code (90 atoms): 977 s on 16 vCPUs (Intel Xeon)."]}